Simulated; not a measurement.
{"formula": "AgCdCr4Se8", "space_group": "F-43m", "property": "band gap", "method": {"name": "HSE06, without phonons or spin–orbit coupling", "program": "dft", "known_error": "In our tests HSE06 left no gap in two magnets that are measured to have one of about 1 eV or more."}, "notes": ["The calculation keeps the crystal's symmetry, so it could miss a gap that needs orbitals or charges to order, or atoms to pair.", "The remaining notes are on the crystal's structure and ground state.", "Without a U, r²SCAN can turn an insulating sulfide or selenide with moments into a metal, as r²SCAN did GaV₄S₈ in our tests, though most such metals had no gap in HSE06 either.", "r²SCAN can give a metal moments that are too large, or that the real one lacks, and can choose the wrong order."], "values": {"band_gap_eV": 0.0}, "structure": {"cell": {"a": 10.746}, "sites": [["Ag", "4a", 0, 0, 0], ["Cd", "4c", 0.25, 0.25, 0.25], ["Cr", "16e", 0.6265, 0.6265, 0.6265], ["Se", "16e", 0.3896, 0.3896, 0.3896], ["Se", "16e", 0.8615, 0.8615, 0.8615]], "relaxed_in": "r²SCAN", "starting_structure": "a calculated one from the Materials Project"}, "ground_state": {"method": "r²SCAN", "program": "dft", "energy_above_hull_meV_per_atom": 4, "band_gap_eV": 0.0, "magnetic_order": "ferromagnetic"}, "notes_on_the_results": {"notes": ["It isn't counted as a half-metal in HSE06: the minority spin has a gap of 1.67 eV, but the Fermi level lies at or beyond its lower edge.", "The remaining notes are on the crystal's structure and ground state.", "The ground state's Fermi level lies about 0.3 eV below a gap of about 0.7 eV, with 1 hole between them for every 14 atoms."]}, "run_times": {"this_property": ["HSE06 single point with band energies (14 atoms, 4×4×4 k-mesh, bands at 2 k-points, spin-polarised): 3.3 min on 16 vCPUs (Intel Xeon).", "HSE06 single point with band energies (14 atoms, 4×4×4 k-mesh, bands at 2 k-points, spin-polarised): 3.5 min on 32 vCPUs (Intel Xeon).", "PBEsol+U single point, 6 runs (14 atoms, 2×2×2 k-mesh, spin-polarised): 6 to 19 s each on 4 vCPUs, summing to 82 s.", "PBEsol+U search for the lowest filling of the orbitals (14 atoms, 2×2×2 k-mesh, spin-polarised, light settings): 10 s on 4 vCPUs (Intel Xeon Platinum 8488C).", "Together these used 2.9 vCPU-hours."]}}